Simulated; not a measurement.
{"formula": "BaHf(PO4)2", "space_group": "P-3m1", "property": "point defect", "of": {"defect": "Er on Ba's site"}, "method": {"name": "r²SCAN supercell at one k-point, searched from several starting structures in PBEsol, corrected for its size, and set against HSE06's band edges, with the 4f electrons of Er held in the core, as many as Er³⁺ has", "program": "VASP 6.6.1, with our DFT code for the band edges and the permittivity, and pydefect 0.10.1 for the correction", "known_error": "This sort of defect wasn't checked systematically, but donors' levels deeper than 0.1 eV were 0.4 eV from measured ones on average, and anion vacancies' 0.6 eV; any level at which the 4f shell of Er gains or loses an electron is missing, and so is any charge that needs one; formation energies were 0.5 eV off for Schottky and Frenkel pairs, nearly all in halides, and a like calculation of neutral oxygen vacancies was 0.8 eV off."}, "notes": ["Charges from +1 to −1 were calculated, in a supercell of 96 atoms whose images lie 10.5 Å apart. There, at one mean-value k-point, away from Γ, VASP relaxed twelve defect structures with PBEsol, and then, with r²SCAN, the best at each charge that the defect held. A relaxation stops, often at its first step in the second functional, once it is predicted to gain under 4 meV more in the first or 8 meV in the second, and that gain is counted. One that runs out of steps may have up to 50 meV left. The size correction (after Kumagai and Oba) uses a static permittivity of 8.9 to 13.9 by axis.", "The band edges are HSE06's, by our DFT code, 6.3 eV apart. Aligned by the mean electrostatic potential, HSE06's valence-band top lies 0.80 eV below r²SCAN's, and its conduction-band bottom 0.38 eV above r²SCAN's, whose gap is 5.08 eV with the supercell's settings. These values leave out spin–orbit coupling, which narrows the ground state's gap by 0.02 eV. Unless it is said below, a deep level stays put while those edges move, so its depth changes by that edge's shift.", "The 4f electrons of Er are held in the core, so any band edge, level or trapping that they would bring is left out.", "Only the nearest neighbours are listed, so longer bonds may be left out.", "The remaining notes are on the crystal's structure and ground state.", "The gap in r²SCAN is typically 20 to 30% too narrow, by our tests."], "caution": "Some of these results are doubtful; see the notes after them.", "values": {"stable_charges": null, "transition_levels": null, "formation_energy_with_fermi_level_at_valence_band_top_eV": null, "formation_energy_with_fermi_level_in_mid_gap_eV": null}, "structure": {"cell": {"a": 5.263, "c": 7.517}, "sites": [["Ba", "1a", 0, 0, 0], ["Hf", "1b", 0, 0, 0.5], ["P", "2d", "1/3", "2/3", 0.256], ["O", "2d", "1/3", "2/3", 0.0559], ["O", "6i", 0.1752, 0.8248, 0.3292]], "relaxed_in": "r²SCAN", "starting_structure": "a calculated one from the Materials Cloud three-dimensional crystals database, as copied in the data set Massive Atomic Diversity"}, "ground_state": {"method": "r²SCAN", "program": "our DFT code", "energy_above_hull_meV_per_atom": 8, "magnetic_order": "none"}, "notes_on_the_results": {"notes": ["The defect's levels aren't settled, since the perfect crystal itself gains by the distortion that the defect sets off.", "What follows is what came out all the same, and none of it is settled. Started from the distortion around one of the defect's states, the perfect supercell falls by 0.17 eV in PBEsol, and each state's energy may hold a gain of that kind. As the Fermi level rises through the gap, the defect's charge goes from +1 to 0. (+1/0) lies 5.03 eV above the valence-band top and 1.24 eV below the conduction-band bottom: its electron traps itself on a single Er (one with 7 O neighbours). That comes from the closed shell's own orbital, counted from the band edge, which avoids the self-interaction that spreads such a carrier. This level moves with that edge, so HSE06's shift is no part of its depth.", "At a charge of +1, it has 7 O at 2.18 to 3.07 Å, where Ba had 12 O at 2.95 to 3.07 Å (of which 5 O are now 3.65 to 4.44 Å away), and lies 1.2 Å off the site. At a charge of 0 the defect has the trapped electron. 90% of its orbital is on one Er. The Er's 7 bonds to O, of 2.18 to 3.07 Å, lengthen by between 0.02 and 0.25 Å.", "At a charge of −1 it can rearrange, but the best such structure that was found misses being stable by 0.74 eV where it comes nearest: it has 5 O at 2.26 to 2.43 Å, where Ba had 12 O at 2.95 to 3.07 Å (of which 7 O are now 3.28 to 4.06 Å away), and lies 1.0 Å off the site.", "Formation energy, not settled: 1.95 eV with the Fermi level in mid-gap (−1.18 eV at the valence-band top and 3.85 eV at the conduction-band bottom), under the conditions of growth that favour the defect most, with chemical potentials, counted from the elements at 0 K, of −5.66 eV for Er and −4.20 eV for Ba, in equilibrium with elemental P, solid BaHf₄(PO₄)₆ (structure by analogy), solid HfO₂ from the Materials Project and solid ErPO₄ from the Materials Project. Where the energy is below zero, the defect would form until it had moved the Fermi level.", "At a charge of 0 the defect can capture a hole from the valence-band top, which frees 5.03 eV. Its luminescence isn't settled, since its levels aren't, so these numbers are only for information. The atoms then move, by 4.8 amu^½ Å in mass-weighted distance, and give 1.05 eV to phonons, so the emission peaks at 3.97 eV. Of that relaxation, 0.43 eV is the correction for the cell's size, mostly for the ions' polarisation beyond it. The motion and its forces are only those within the cell. By the forces that set off that motion, the phonons' mean energy is 70 meV, and so the Huang–Rhys factor is 15. That makes the band 0.64 eV wide at half its height in the cold, and 0.68 eV at 300 K. The two states' parabolas cross 3.7 eV up, which is the classical barrier to capture without light. Any error in HSE06's gap passes into these energies.", "The remaining notes are on the crystal's structure and ground state.", "The crystal lies 8 meV per atom above another structure of this formula, one from the Materials Project in space group C2/m."]}, "run_times": {"this_property": ["Our DFT code, r²SCAN single point (12 atoms, 75 k-points): 4 s on 4 vCPUs (AMD EPYC).", "Our DFT code, HSE06 single point with band energies (12 atoms, 36 k-points, bands at 1 k-point): 23 s on 16 vCPUs (AMD EPYC).", "Our DFT code, r²SCAN single point with band energies (12 atoms, 144 k-points, bands at 4 k-points): 5 s on 4 vCPUs (AMD EPYC).", "Our DFT code, r²SCAN DFPT Γ-point phonons, permittivity and Born charges with their ground state (12 atoms, 75 k-points, further k-points of its own for the field's response): 17 s on 16 vCPUs (AMD EPYC).", "pydefect, finite-size charge corrections, 14 runs: 2 to 3 s each on 4 vCPUs, summing to 36 s.", "Its runs, timed or not, include those on the perfect crystal, and any on an element, but not those behind its hull of competing phases."]}}